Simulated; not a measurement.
{"formula": "NpB12H12", "space_group": "P1", "property": "relaxed structure and formation energy", "method": {"name": "r²SCAN", "program": "dft", "known_error": "On compounds of Pa to Cm in our tests, with or without rVV10, it missed over 50 measured formation enthalpies by 0.07 to 0.08 eV per atom and 147 volumes by 2.2% on average."}, "notes": ["A learned potential took the relaxation's first steps, and DFT finished it. No distortion of lower symmetry was looked for, except any that an order of spins or orbitals brings, so the crystal may be unstable against one.", "The values with spin–orbit coupling rest on a further run, with no atom moved and the spins started along c. All the others leave it out. With Pa to Cm we haven't tested the coupling's effect on the formation energy against measurement, and it can differ much between functionals and between programs.", "The hull is built from a list of measured and predicted phases of these elements, in the same method. Most of those were relaxed by a learned potential and then loosely by DFT, which in a few left the potential's cell as it was.", "In our tests the cohesive energies of Th to Cm missed by up to 1 eV per atom.", "The formation energy leaves out zero-point energy, which matters with so much hydrogen.", "A label such as Np1 counts that element's sites, in the structure's order.", "The formation energy is relative to α-Np, α-rhombohedral B and H₂ molecules.", "A partly filled 5f shell has several states in r²SCAN, and a calculation can end in one that is up to 0.1 eV per atom above the lowest, with another gap and another ranking of the magnetic orders. An order of the 5f electrons can distort a crystal far more here than it really does: in our tests it strained a cubic one by 3.5%.", "The moments on neptunium are the spins alone, without the orbital moment, which opposes the spin and is usually as large or larger. The real moments on neptunium, and their order, may be quite different, or they may vanish.", "Neptunium has no stable isotope, so this crystal is radioactive.", "r²SCAN can choose the wrong magnetic order, or give one to a crystal that really has none."], "caution": "Some of these results are doubtful; see the notes after them.", "structure": {"cell": {"a": 6.836, "b": 12.146, "c": 13.164, "alpha": 62.69, "beta": 75.09, "gamma": 88.75}, "sites": [["Np", "1a", 0, 0, 0], ["Np", "1a", 0.2445, 0.5657, 0.5], ["Np", "1a", 0.4994, 0.5003, 0.9993], ["Np", "1a", 0.7457, 0.0843, 0.5007], ["B", "1a", 0.0062, 0.1718, 0.2546], ["B", "1a", 0.014, 0.1796, 0.7499], ["B", "1a", 0.0182, 0.293, 0.6032], ["B", "1a", 0.0323, 0.2291, 0.0163], ["B", "1a", 0.0762, 0.0375, 0.7485], ["B", "1a", 0.0798, 0.2193, 0.5123], ["B", "1a", 0.0827, 0.3344, 0.163], ["B", "1a", 0.097, 0.3696, 0.0161], ["B", "1a", 0.1145, 0.0622, 0.6003], ["B", "1a", 0.1764, 0.2269, 0.1104], ["B", "1a", 0.1795, 0.7795, 0.1558], ["B", "1a", 0.2288, 0.293, 0.6583], ["B", "1a", 0.2594, 0.6386, 0.2485], ["B", "1a", 0.2644, 0.1367, 0.7476], ["B", "1a", 0.2705, 0.3164, 0.5116], ["B", "1a", 0.2733, 0.6737, 0.1], ["B", "1a", 0.3257, 0.7786, 0.2498], ["B", "1a", 0.3267, 0.0631, 0.6556], ["B", "1a", 0.3285, 0.1741, 0.5097], ["B", "1a", 0.3445, 0.8361, 0.0106], ["B", "1a", 0.3758, 0.9015, 0.1016], ["B", "1a", 0.4182, 0.6234, 0.6617], ["B", "1a", 0.4225, 0.2202, 0.5993], ["B", "1a", 0.4751, 0.6083, 0.1609], ["B", "1a", 0.4902, 0.785, 0.6081], ["B", "1a", 0.4923, 0.6741, 0.7538], ["B", "1a", 0.5087, 0.6721, 0.2523], ["B", "1a", 0.5297, 0.731, 0.0141], ["B", "1a", 0.5739, 0.7146, 0.5154], ["B", "1a", 0.5763, 0.5354, 0.7508], ["B", "1a", 0.5816, 0.8349, 0.162], ["B", "1a", 0.593, 0.8715, 0.0148], ["B", "1a", 0.6247, 0.5607, 0.602], ["B", "1a", 0.6765, 0.7293, 0.107], ["B", "1a", 0.6816, 0.281, 0.1541], ["B", "1a", 0.6952, 0.7955, 0.6641], ["B", "1a", 0.7469, 0.82, 0.5174], ["B", "1a", 0.748, 0.6425, 0.7517], ["B", "1a", 0.7572, 0.1395, 0.2492], ["B", "1a", 0.7747, 0.1739, 0.1], ["B", "1a", 0.8258, 0.2802, 0.2487], ["B", "1a", 0.8292, 0.6814, 0.5133], ["B", "1a", 0.8297, 0.572, 0.6586], ["B", "1a", 0.8492, 0.3361, 0.0097], ["B", "1a", 0.8794, 0.4021, 0.1004], ["B", "1a", 0.9065, 0.7324, 0.6052], ["B", "1a", 0.9237, 0.1337, 0.6596], ["B", "1a", 0.9731, 0.1071, 0.1636], ["H", "1a", 0.0027, 0.0004, 0.1892], ["H", "1a", 0.0029, 0.7959, 0.1759], ["H", "1a", 0.0091, 0.9373, 0.833], ["H", "1a", 0.0163, 0.2515, 0.4269], ["H", "1a", 0.0622, 0.1117, 0.3423], ["H", "1a", 0.072, 0.9822, 0.5774], ["H", "1a", 0.0766, 0.7725, 0.5849], ["H", "1a", 0.1117, 0.2145, 0.9311], ["H", "1a", 0.1391, 0.5563, 0.3325], ["H", "1a", 0.1691, 0.6169, 0.0751], ["H", "1a", 0.1901, 0.3899, 0.1881], ["H", "1a", 0.2125, 0.4535, 0.9318], ["H", "1a", 0.2443, 0.5842, 0.6836], ["H", "1a", 0.2537, 0.7953, 0.3345], ["H", "1a", 0.2648, 0.3731, 0.6829], ["H", "1a", 0.2851, 0.8925, 0.9241], ["H", "1a", 0.33, 0.1084, 0.8321], ["H", "1a", 0.339, 0.0063, 0.0774], ["H", "1a", 0.3445, 0.4142, 0.4258], ["H", "1a", 0.3477, 0.2045, 0.094], ["H", "1a", 0.3692, 0.8579, 0.589], ["H", "1a", 0.3716, 0.67, 0.8407], ["H", "1a", 0.4341, 0.9806, 0.6759], ["H", "1a", 0.4382, 0.1713, 0.4238], ["H", "1a", 0.5053, 0.2982, 0.1731], ["H", "1a", 0.506, 0.5019, 0.1859], ["H", "1a", 0.5121, 0.7426, 0.4301], ["H", "1a", 0.5178, 0.4336, 0.835], ["H", "1a", 0.568, 0.6116, 0.3389], ["H", "1a", 0.5974, 0.4802, 0.5766], ["H", "1a", 0.6008, 0.253, 0.5728], ["H", "1a", 0.6049, 0.7174, 0.9281], ["H", "1a", 0.6344, 0.0589, 0.333], ["H", "1a", 0.6706, 0.1173, 0.0748], ["H", "1a", 0.6891, 0.8906, 0.1868], ["H", "1a", 0.7067, 0.957, 0.9308], ["H", "1a", 0.7209, 0.877, 0.6893], ["H", "1a", 0.7464, 0.0975, 0.6853], ["H", "1a", 0.7517, 0.2991, 0.3323], ["H", "1a", 0.7928, 0.3936, 0.9223], ["H", "1a", 0.8119, 0.6168, 0.8366], ["H", "1a", 0.8135, 0.9199, 0.4331], ["H", "1a", 0.8442, 0.5074, 0.0751], ["H", "1a", 0.8486, 0.7085, 0.0889], ["H", "1a", 0.8994, 0.1813, 0.8355], ["H", "1a", 0.912, 0.3759, 0.582], ["H", "1a", 0.9454, 0.6823, 0.4271], ["H", "1a", 0.9467, 0.4941, 0.6818]], "relaxed_in": "r²SCAN", "before_relaxation": {"source": "a guess, made by putting other elements into another crystal's structure, and relaxing or resizing it with learned potentials", "space_group": "P31c", "cell": {"a": 6.862, "c": 11.156}, "sites": [["Np", "2b", "1/3", "2/3", 0], ["B", "6c", 0.062, 0.4733, 0.3405], ["B", "6c", 0.1375, 0.743, 0.3978], ["B", "6c", 0.1654, 0.5452, 0.4879], ["B", "6c", 0.2141, 0.7154, 0.249], ["H", "6c", 0.0005, 0.7962, 0.92], ["H", "6c", 0.0497, 0.4586, 0.5748], ["H", "6c", 0.1302, 0.7515, 0.1627], ["H", "6c", 0.1308, 0.4662, 0.8168]]}}, "values": {"formation_energy_eV_per_atom": -0.287, "energy_above_hull_meV_per_atom": 0, "cohesive_energy_eV_per_atom": 4.55, "band_gap_eV": 0.57, "gap_is_direct": true, "least_direct_gap_eV": 0.57, "density_g_per_cm3": 2.7, "volume_Å3_per_atom": 9.33, "magnetic_order": "ferromagnetic", "kind_of_order_is_decided_in_this_method": false, "net_moment_μB_per_formula_unit": 5.0, "formation_energy_with_spin_orbit_eV_per_atom": -0.272, "band_gap_with_spin_orbit_eV": 0.48, "dimensions_of_bonding": 3, "is_polar": true, "nearest_neighbours_Å": {"B–H": 1.18, "Np–H": 2.4}, "neighbours": {"Np1 to Np3": "11 H at 2.40 to 2.89 Å", "Np4": "11 H at 2.43 to 2.72 Å", "B1 to B48": "1 H at 1.18 to 1.21 Å and 5 B at 1.75 to 1.79 Å", "H1 to H6, H9, H11 to H17, H19, H22 to H29, H31, H33, H35 to H42, H45, H47 and H48": "1 B at 1.20 to 1.21 Å and 1 Np at 2.43 to 2.72 Å", "H7, H20, H21 and H44": "1 B at 1.18 to 1.19 Å", "H8 and H32": "1 B at 1.20 Å and 1 Np at 2.40 to 2.41 Å", "H10, H18, H30, H34, H43 and H46": "1 B at 1.20 Å and 1 Np at 2.78 to 2.89 Å"}, "shortest_distances_of_other_pairs_Å": {"Np–B": 2.91}, "lowest_mixture_of_other_formulas": [{"formula": "B14H16", "space_group": "C2/c", "share_of_atoms": 0.6, "formation_energy_eV_per_atom": -0.108, "structure_is_by_analogy": true}, {"formula": "Np(BH4)3", "space_group": "Fm-3c", "share_of_atoms": 0.213, "formation_energy_eV_per_atom": -0.306, "structure_is_from": "Alexandria"}, {"formula": "NpB6", "space_group": "Pm-3m", "share_of_atoms": 0.187, "formation_energy_eV_per_atom": -0.469, "structure_is_from": "the Materials Project"}], "energy_above_that_mixture_meV_per_atom": -70}, "notes_on_the_results": {"notes": ["The crystal's relaxation began in space group P31c with 50 atoms in the primitive cell, and didn't keep that symmetry.", "Another structure of this formula, one built by analogy with a form of SrB₁₂H₁₂, in space group P31c, lies 2 meV per atom above the crystal, which counts as a tie, and has nearly the same volume.", "The magnetic order is undecided, since the lowest states are too close to rank with confidence.", "The band gap is direct, at the zone-boundary point k = (0.5, 0.5, 0.5). Both edges of the gap belong to the majority spin. The valence bands are as high at the zone-boundary point k = (0.5, 0, 0.5), to within 0.01 eV. r²SCAN puts the filled 5f levels of neptunium too high and the empty ones too low, so the real gap may be much wider than r²SCAN's. Here k is in the reciprocal axes of the conventional cell.", "Spin–orbit coupling changes the gap by at most a third, and on average narrows the direct gaps by under a third of the least one, so the bands are taken not to be inverted by it."]}, "run_times": {"relaxation_and_ground_state": ["The learned potential PET-OMat, first guess at the structure, which DFT may not use (50 atoms): 14 s on 4 vCPUs (AMD EPYC).", "r²SCAN single point, 16 runs (spin-polarised): from 12 s (50 atoms, 48 k-points, light settings) to 23 min (100 atoms, 72 k-points) on 16 vCPUs, summing to 93 min.", "r²SCAN relaxation, 2 runs (spin-polarised, 9 steps): 1.7 min (50 atoms, 48 k-points) and 96 min (100 atoms, 72 k-points) on 16 vCPUs.", "r²SCAN relaxation (100 atoms, 24 k-points, spin-polarised, 11 steps): 59 min on 32 vCPUs (Intel Xeon).", "r²SCAN relaxation, with its SCF unconverged (100 atoms, 24 k-points, spin-polarised): 11 min on 16 vCPUs (Intel Xeon).", "r²SCAN single point with band energies, 3 runs (100 atoms, spin-polarised): from 6.8 min (16 k-points, bands at 17 k-points) to 12 min (72 k-points, bands at 69 k-points) on 16 vCPUs, summing to 30 min.", "r²SCAN+SOC single point with band energies, 2 runs (100 atoms, 16 k-points): 25 min (bands at 17 k-points) and 6.3 h (with a search for the band edges over many further k-points) on 16 vCPUs (AMD EPYC).", "Together these used 201 vCPU-hours."]}}